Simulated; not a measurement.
{"formula": "Y2Ni3PdAs4", "space_group": "P-4m2", "property": "orbital make-up of the electronic states", "method": {"name": "r²SCAN, with Löwdin's projections of the states", "program": "our DFT code", "known_error": "In our tests on 61 crystals, our DFT code and VASP agreed within 0.05 eV on a centre and 1 point on a share nine times in ten, but another choice of orbitals often changes a share by 10 to 60% of itself, and typically moves a centre by 0.1 eV, or by 0.3 for an early metal's d and 0.7 for a metal's p."}, "notes": ["Our DFT code projects the states on free atoms' orbitals, made orthogonal by Löwdin's method, and our own script averages over energy, so counts and shares are approximate.", "A shell's centre is the mean energy of the middle 80% of its filled states, over all its element's atoms, and its marks are the means around their 10% and 90% points. Its count includes its share of the bonds, so a formally empty shell has one too.", "Energies are from the Fermi level, and states are counted down to −12 eV, or −17 for Y 4d, As 4s and As 4p. A shell may have gaps between its marks, so its centre is a mean and needn't be a level. Weight in a distant band can pull a mark far out, and the centre too.", "Densities of states are of both spins, and are converged to about 5%, except beside narrow peaks and in dips. Those at the Fermi level are averaged over about 0.1 eV, so beside a steep edge they take in its tail.", "The rest of the states lies in shells that aren't named, such as most elements' outer s, or in no orbital, as between the atoms. Most metals' empty p shells aren't projected on, so their neighbours' counts and shares take in part of that weight.", "The d shell of Y is wide enough to take in part of the neighbours' states, so its weight in the filled states and at the Fermi level can be too high."], "structure": {"cell": {"a": 4.202, "c": 9.382}, "sites": [["Y", "2g", 0, 0.5, 0.2544], ["Ni", "1a", 0, 0, 0], ["Ni", "2g", 0, 0.5, 0.6141], ["Pd", "1b", 0.5, 0.5, 0], ["As", "1c", 0.5, 0.5, 0.5], ["As", "1d", 0, 0, 0.5], ["As", "2g", 0, 0.5, 0.8596]], "relaxed_in": "r²SCAN", "starting_structure": "a calculated one from the Alexandria database"}, "values": {"filled_shells": {"Y 4d": {"electrons_per_atom": 2.2, "centre_eV": null, "lower_mark_eV": null, "upper_mark_eV": -0.6}, "Ni 3d": {"electrons_per_atom": 8.9, "centre_eV": -2.34, "lower_mark_eV": -4.3, "upper_mark_eV": -0.9}, "Pd 4d": {"electrons_per_atom": 9.1, "centre_eV": -3.85, "lower_mark_eV": -5.6, "upper_mark_eV": -1.7}, "As 4s": {"electrons_per_atom": 1.6, "centre_eV": -12.08, "lower_mark_eV": -13.6, "upper_mark_eV": -6.4}, "As 4p": {"electrons_per_atom": 3.7, "centre_eV": -4.54, "lower_mark_eV": -6.7, "upper_mark_eV": -1.3}}, "states_at_the_fermi_level_per_eV_per_atom": 0.36, "mean_states_per_eV_per_atom_in_ranges_from_the_fermi_level": {"−1.5 to 0 eV": 0.6, "−0.3 to 0 eV": 0.35, "0 to 0.3 eV": 0.38, "0 to 1.5 eV": 0.33}, "shares_at_the_fermi_level_percent": {"Ni 3d": 38, "As 4p": 28, "Y 4d": 18, "Pd 4d": 8, "As 4s": 3, "the rest": 5}, "states_at_the_fermi_level_per_eV_per_atom_of_its_element": {"Y 4d": 0.33, "Ni 3d": 0.46, "Pd 4d": 0.28, "As 4s": 0.027, "As 4p": 0.25}}, "ground_state": {"method": "r²SCAN", "program": "our DFT code", "energy_above_hull_meV_per_atom": 58, "magnetic_order": "none"}, "notes_on_the_results": {"notes": ["Part of Y 4d lies far down, among the s bands, which pull its lower mark down to −9.8 eV, and can pull its centre too, which comes out at −3.26 eV, so neither is given as a value.", "Within 1.5 eV of the Fermi level the density of states, per eV and atom and averaged over about 0.1 eV, is highest (0.92) at −0.70 eV. Within 1.5 eV of the Fermi level it is lowest (0.17) at +1.10 eV."]}, "run_times": {"this_property": ["Our DFT code, r²SCAN single point with density of states (10 atoms, 324 k-points, 1,792-point k-mesh for the density of states): 26 s on 16 vCPUs (AMD EPYC)."]}}